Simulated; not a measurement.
{"formula": "MoSe2", "space_group": "P-6m2", "property": "band gap under pressure", "method": {"name": "r²SCAN+rVV10, from cells of slightly less and more volume with the shape and atoms relaxed, at 0 K", "program": "dft", "known_error": "In our tests of r²SCAN on nine mostly stiff crystals without moments, the gap's dE/d ln V was on average 1.0 eV from the measured one and its dE/dP 7 meV per GPa, though a soft crystal's error per GPa can be many times that."}, "notes": ["Its molecules, chains or layers are only weakly bound to one another, so the modulus, and any slope per GPa, is rough.", "The remaining notes are on the crystal's structure and ground state.", "The gap in r²SCAN+rVV10 is typically 20 to 30% too narrow, by our tests."], "caution": "Some of these results are doubtful; see the notes after them.", "values": {"gap_slope_with_pressure_meV_per_GPa": -111, "gap_slope_with_log_volume_eV": 3.15, "least_direct_gap_slope_with_log_volume_eV": -0.85, "hydrostatic_bulk_modulus_GPa": 28.4}, "measured": ["Measured on MoSe2 (P63/mmc): bulk modulus 45.7 GPa.", "Measured on MoSe2 (2H, P63/mmc): bulk modulus 45.7 GPa (high-pressure X-ray diffraction)."], "structure": {"cell": {"a": 3.302, "c": 7.165}, "sites": [["Mo", "1a", 0, 0, 0], ["Se", "2h", "1/3", "2/3", 0.2314]], "relaxed_in": "r²SCAN+rVV10", "starting_structure": "a calculated one from the Alexandria database"}, "ground_state": {"method": "r²SCAN+rVV10", "program": "dft", "energy_above_hull_meV_per_atom": 26, "band_gap_eV": 1.34, "magnetic_order": "none"}, "notes_on_the_results": {"notes": ["With 2% less and more volume (steps of 0.02 in ln V), and the shape and atoms relaxed, the pressure changes by +0.66 and −0.47 GPa, which is a bulk modulus of 28.4 GPa. Each 1% of volume changes a by 0.11% and c by 0.78%.", "The r²SCAN+rVV10 gap changes by −67 meV when squeezed and by +59 meV when stretched, so dE/d ln V is 3.15 eV and dE/dP is −110.8 meV per GPa.", "The least direct gap changes by +16 meV when squeezed and by −18 meV when stretched, so its dE/d ln V is −0.85 eV and its dE/dP is 29.9 meV per GPa.", "In this method a strain lowers the structure's energy, so it is mechanically unstable, and these results are for it with its symmetry kept.", "A slope of under 1 eV in the volume is within the method's error, so even its sign is unsure.", "The remaining notes are on the crystal's structure and ground state.", "The crystal lies 26 meV per atom above another structure of this formula, one from the Materials Project in space group R3m.", "Another structure of this formula, one from the Materials Project in space group P6_3/mmc, lies 20 meV per atom below the crystal."]}, "run_times": {"this_property": ["r²SCAN+rVV10 relaxation in a fixed cell, 5 runs (3 atoms, 726 k-points): from 8 s (1 step) to 12 s (3 steps) on 4 vCPUs (Intel Xeon), summing to 49 s.", "r²SCAN+rVV10 single point with band energies, 3 runs (3 atoms, 196 k-points, bands at 48 k-points): 6 s each on 4 vCPUs (Intel Xeon), summing to 18 s.", "Together these used 4.5 vCPU-minutes."]}}